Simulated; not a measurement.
{"film": "amorphous HfSiO₄", "guest": "Ta", "charge": "0", "method": "Plane-wave PAW DFT in our DFT code, at Γ, in fixed periodic cells with one added atom of the guest. Many starts were proposed by a learned potential, and r²SCAN found every structure here, with a cutoff of 330 eV, coarse grids and a held total spin. Energies are single points at those structures, with a free spin and the program's search for lower electronic states, in r²SCAN, r²SCAN+rVV10 and PBEsol at 570 eV, and in HSE06 and DD-PBE0 at 510 eV. (The cutoffs are smooth, and the program's warnings quote their upper ends, 10% higher.) Another method may prefer another site, spin or path than r²SCAN's. DD-PBE0 is PBE0 with 1/ε∞ of exact exchange, here 0.33. A full shell with a wide gap was tested for a magnetic state only in r²SCAN. There is no spin–orbit coupling, and no thermal or zero-point term. A cell's highest filled and lowest empty Kohn–Sham levels are given where they lie at the guest, shifted for its images, which can put them outside the gap.", "cells": "The film is modelled by 6 periodic cells, with no surface, which were chosen from 8 for a low energy, a wide gap and few dangling bonds. First the learned potential PET-MAD-S 1.6 quenched them from the melt at a median rate of about 70 K/ps, with springs to keep hot anions from pairing. r²SCAN, in an earlier build of our DFT code, then aged each by keeping whichever of over 100 local disturbances lowered it, and r²SCAN+rVV10 relaxed it to zero stress. This record uses 3 of them.", "check_against_measurements": "This film and charge haven't been checked. In the method's main check, which it missed, singly charged ions' barriers in SiO₂ and As₂Se₃ were about a quarter too low. Six looser comparisons were from 56% too low to 31% too high, and four disputed or doubtful measurements were missed by factors of 2 to 9.", "known_errors": "Cells' barriers scatter by a median 21% of their mean. A missed chain leaves a barrier too high, and a missed site too low. Searched twice as hard from another seed, 11 barriers under 2.8 eV moved by a mean of 7% (37% at worst). Higher ones are usually too high: 11 moved by a mean of 12% (39% at worst), mostly downwards. The RPA, at r²SCAN's structures, differed from 113 full shells' barriers by a mean of 4%, and VASP's r²SCAN from 14 barriers by 1%. In cells four times as large, 9 barriers at charge +1 moved by a mean of 1.4%, and 3 other saddles weren't found again. Real films have rarer and deeper traps, and other defects, than a few small cells do.", "film_alone": {"atoms_in_a_cell": {"Hf": 18, "O": 72, "Si": 18}, "density_g_per_cm3": 5.52, "r²SCAN_permittivity_at_Γ_as_a_median_of_three_cells": {"static": 8.7, "optical": 3.03}, "gap_at_Γ_eV": {"r²SCAN": 4.81, "r²SCAN+rVV10": 4.77, "PBEsol": 4.25, "HSE06": 5.96, "DD-PBE0": 7.52}}, "definitions": "A cell's barrier is the highest top on the lowest chain of hops found that takes the guest from its lowest site to a site at least 10 Å away, and counts from the lowest site. The search, in r²SCAN, pulled the guest from the low sites in many directions, ran elastic bands between some of them, converged the saddles that mattered, and relaxed to both sides of each. The other methods were run only at the first site and r²SCAN's one or two highest tops, so they can miss their own highest. It's that atom's own barrier, with no field and no other defect. The charge is the whole cell's, and the barrier has no correction for its images. The film's strain energy is that of its atoms as they stand, with the guest taken away, over the untouched film. Its lasting change compares the last site with the first, each emptied and relaxed. Two of the film's atoms count as bonded up to 0.33 Å over their covalent radii's sum, unless both are Si, Ge, B or P and they share two or more N, O or C neighbours. A bond is listed as broken or made only if their distance also changes by over 0.5 Å, and a metal's contacts with metals, Si or Ge aren't listed.", "this_charge's_mean_energy_over_the_stablest_at_mid-gap_eV": {"r²SCAN": 2.34, "HSE06": 3.07}, "mean_barrier_eV": {"r²SCAN": 3.04, "r²SCAN+rVV10": 3.04, "PBEsol": 3.12, "HSE06": 3.14, "DD-PBE0": 3.19}, "methods_spread_percent_of_r²SCAN's": 5, "methods_agree_on_the_cells'_order": true, "rates": {"about": "log₁₀ of the rate a second of such a move, from each method's mean barrier, with an assumed prefactor of 10¹³ a second, no field, and the film and the charge unchanged. An error of 0.2 eV is 1.5 powers of ten at 400 °C.", "100 °C": {"r²SCAN": -28.1, "r²SCAN+rVV10": -28.1, "PBEsol": -29.1, "HSE06": -29.4, "DD-PBE0": -30.1, "r²SCAN's_slowest_and_fastest_cells": [-39.4, -18.8]}, "400 °C": {"r²SCAN": -9.8, "r²SCAN+rVV10": -9.8, "PBEsol": -10.4, "HSE06": -10.5, "DD-PBE0": -10.9, "r²SCAN's_slowest_and_fastest_cells": [-16.1, -4.6]}}, "by_cell": {"cell 1": {"search": "9 paths that a learned potential proposed, 462 pulls (85 of them drawing together atoms of the film that had lost a bond) and 15 bands met 323 sites and 45 converged saddles, in 22,686 force calls, of which the last 4,454 gained little or nothing.", "barrier_eV": {"r²SCAN": 2.35, "r²SCAN+rVV10": 2.33, "PBEsol": 2.44, "HSE06": 2.47, "DD-PBE0": 2.46}, "r²SCAN": {"lowest_site": {"film's_bonds_changed": {"broken": {"Hf–O": 2, "Si–O": 3}, "made": {"Hf–O": 3, "Si–O": 1}}, "neighbours_Å": "O 1.90, O 1.94, O 2.28, O 2.58, Si 2.59, Si 2.62", "guest's_Bader_charge_e": 1.98, "cell's_moment_μB": 1.0, "guest's_Hirshfeld_moment_μB": 0.74, "highest_filled_level": {"over_the_film's_valence_edge_eV": 2.28, "share_on_the_guest": 0.64}, "lowest_empty_level": {"over_the_film's_valence_edge_eV": 4.02, "share_on_the_guest": 0.52}, "film's_strain_energy_eV": 10.49, "atoms_within_3.6_Å_of_the_guest_xyz": "O 0.88 -1.12 1.26; O -1.43 1.03 -0.81; O 0.63 -0.19 -2.18; O 1.28 1.94 -1.10; Si -1.07 -2.35 0.21; Si -1.65 1.46 1.41; Si 1.95 0.79 -2.04; Si 0.26 -1.74 2.71; O 3.10 0.06 -1.23; O -0.63 -3.04 1.74"}, "highest_top": {"distance_from_the_lowest_site_Å": 5.9, "film's_bonds_changed_since_then": {"broken": {"Hf–O": 3, "Si–O": 2}, "made": {"Hf–O": 3, "Si–O": 2}}, "neighbours_Å": "O 1.83, O 2.08, O 2.42, Si 2.53, O 2.67, O 2.94", "guest's_Bader_charge_e": 1.59, "cell's_moment_μB": 1.0, "guest's_Hirshfeld_moment_μB": 0.22, "lowest_empty_level": {"over_the_film's_valence_edge_eV": 4.43, "share_on_the_guest": 0.45}, "film's_strain_energy_eV": 9.15, "atoms_within_3.6_Å_of_the_guest_xyz": "O 0.87 0.43 -1.55; O -2.03 -0.40 0.26; O -0.51 -1.40 1.90; Si -0.34 2.51 0.13; O 2.23 -0.65 1.33; Si -1.99 -0.67 1.86; O 1.95 -2.01 -0.90; O -1.73 0.85 2.48; Si 0.62 0.18 -3.16; Hf -2.96 1.40 -0.31; Si 2.53 -2.09 0.63; O 0.64 3.25 -0.93; O 0.81 0.13 3.44; O -1.86 3.01 -0.21; O -0.01 3.19 1.62"}, "hops": [{"top_eV": 2.22, "neighbours_at_the_top_Å": "O 1.85, O 2.16, O 2.30, Si 2.46, O 2.51", "next_site_eV": 0.92, "neighbours_there_Å": "O 2.05, O 2.09, O 2.22, O 2.28", "guest_moves_Å": 2.7, "film's_largest_move_Å": 1.0, "lesser_sites_passed": 2}, {"top_eV": 1.88, "neighbours_at_the_top_Å": "O 1.99, O 2.01", "next_site_eV": 1.05, "neighbours_there_Å": "O 1.99, O 2.04, O 2.11, O 2.34, Hf 2.53", "guest_moves_Å": 2.2, "film's_largest_move_Å": 0.5}, {"top_eV": 2.35, "neighbours_at_the_top_Å": "O 1.83, O 2.08, O 2.42, Si 2.53, O 2.67, O 2.94", "next_site_eV": 0.95, "neighbours_there_Å": "O 1.87, O 2.14, O 2.23, O 2.26, Si 2.53, O 2.74, Hf 3.53", "guest_moves_Å": 2.9, "film's_largest_move_Å": 1.6, "lesser_sites_passed": 4}, {"top_eV": 1.83, "neighbours_at_the_top_Å": "O 2.04, O 2.06, O 2.13, O 2.38, O 2.43, Si 2.50", "next_site_eV": 0.77, "neighbours_there_Å": "O 1.96, O 2.02, O 2.09, O 2.34, O 2.94", "guest_moves_Å": 2.5, "film's_largest_move_Å": 1.1, "lesser_sites_passed": 7}, {"top_eV": 2.07, "top_is": "the highest point of a pull or a band, as no saddle converged", "neighbours_at_the_top_Å": "O 1.99, O 2.05, O 2.26, O 2.27, O 2.57", "next_site_eV": 1.34, "neighbours_there_Å": "O 1.97, O 2.12, O 2.19, O 2.21, O 2.23", "guest_moves_Å": 1.3, "film's_largest_move_Å": 0.5, "lesser_sites_passed": 1}, {"top_eV": 2.04, "top_is": "the highest point of a pull or a band, as no saddle converged", "neighbours_at_the_top_Å": "O 1.81, O 1.99, O 2.07, O 2.69, Hf 2.70", "next_site_eV": 1.11, "neighbours_there_Å": "O 1.83, O 1.89, O 1.90, O 2.69, Hf 2.98", "guest_moves_Å": 2.3, "film's_largest_move_Å": 2.4, "lesser_sites_passed": 4}], "film's_bonds_changed_at_the_end": {"broken": {"Hf–O": 13, "Si–O": 2}, "made": {"Hf–O": 13, "Si–O": 3}}, "lasting_change_in_the_film_eV": 6.21}}, "cell 2": {"search": "11 paths that a learned potential proposed, 512 pulls (17 of them drawing together atoms of the film that had lost a bond) and 23 bands met 301 sites and 71 converged saddles, in 24,294 force calls, of which the last 7,406 gained little or nothing.", "barrier_eV": {"r²SCAN": 2.89, "r²SCAN+rVV10": 2.91, "PBEsol": 3.11, "HSE06": 3.03, "DD-PBE0": 3.08}, "r²SCAN": {"lowest_site": {"film's_bonds_changed": {"broken": {"Hf–O": 1, "Si–O": 1}, "made": {"Hf–O": 1}}, "neighbours_Å": "O 1.90, O 1.97, O 2.18, Si 2.79, O 2.96", "guest's_Bader_charge_e": 1.64, "cell's_moment_μB": 1.0, "guest's_Hirshfeld_moment_μB": 0.58, "highest_filled_level": {"over_the_film's_valence_edge_eV": 2.69, "share_on_the_guest": 0.48}, "lowest_empty_level": {"over_the_film's_valence_edge_eV": 3.99, "share_on_the_guest": 0.35}, "film's_strain_energy_eV": 8.72, "atoms_within_3.6_Å_of_the_guest_xyz": "O 0.94 0.58 1.55; O -1.19 1.40 -0.72; O -0.19 -2.14 -0.37; Si 2.49 -0.94 -0.84; Hf 0.16 1.97 -2.20; O -2.19 0.60 1.90; Hf 2.11 2.09 0.45; O -2.58 -1.59 0.28; Si -1.61 -2.85 0.29; O 2.16 2.11 -1.61; O 0.66 3.28 0.86; O 1.09 0.31 -3.29; Hf 2.37 -0.67 2.48; O 1.73 -2.43 1.90; O 2.14 -2.42 -1.51; Si 0.84 -3.29 -1.14"}, "highest_top": {"distance_from_the_lowest_site_Å": 7.7, "film's_bonds_changed_since_then": {"broken": {"Hf–O": 1}, "made": {"Hf–O": 1, "Si–O": 1}}, "neighbours_Å": "O 2.05, O 2.09, O 2.47, O 2.76, Hf 3.05", "guest's_Bader_charge_e": 0.84, "cell's_moment_μB": 1.0, "guest's_Hirshfeld_moment_μB": 0.8, "highest_filled_level": {"over_the_film's_valence_edge_eV": 3.21, "share_on_the_guest": 0.46}, "lowest_empty_level": {"over_the_film's_valence_edge_eV": 4.33, "share_on_the_guest": 0.35}, "film's_strain_energy_eV": 2.78, "atoms_within_3.6_Å_of_the_guest_xyz": "O -0.11 1.56 1.33; O -0.62 0.38 -1.96; O -0.09 -1.32 2.08; O 1.00 -2.55 -0.35; Hf -2.48 0.99 -1.08; O 2.56 -1.03 1.10; Si -1.63 1.57 2.04; Hf 2.62 -1.22 -0.96; Si -0.03 -0.72 -3.00; O -2.70 1.17 0.95; O 1.48 -1.00 -2.59; Hf 1.36 2.84 0.44; O 2.75 1.76 0.99; Hf 1.61 -2.43 2.10"}, "hops": [{"top_eV": 1.73, "neighbours_at_the_top_Å": "O 1.97, O 2.09, O 2.11, O 2.65", "next_site_eV": 0.67, "neighbours_there_Å": "O 1.93, O 2.12, O 2.24, O 2.65, O 2.74", "guest_moves_Å": 0.4, "film's_largest_move_Å": 1.7, "lesser_sites_passed": 1}, {"top_eV": 1.71, "neighbours_at_the_top_Å": "O 2.13, O 2.15, O 2.22, O 2.37, Hf 2.60, O 2.71", "next_site_eV": 0.29, "neighbours_there_Å": "O 1.98, O 2.03, O 2.21, O 2.68", "guest_moves_Å": 1.1, "film's_largest_move_Å": 1.1, "lesser_sites_passed": 5}, {"top_eV": 2.64, "neighbours_at_the_top_Å": "O 2.04, O 2.17, O 2.32, O 2.83, O 2.91", "next_site_eV": 1.52, "neighbours_there_Å": "O 2.06, O 2.24, O 2.33, O 2.43, O 2.44", "guest_moves_Å": 2.9, "film's_largest_move_Å": 0.5, "lesser_sites_passed": 1}, {"top_eV": 2.81, "neighbours_at_the_top_Å": "O 1.99, O 2.27, Hf 2.59, O 2.61, O 2.86", "next_site_eV": 1.46, "neighbours_there_Å": "O 2.04, O 2.10, O 2.20, Si 2.53, O 2.64", "guest_moves_Å": 2.3, "film's_largest_move_Å": 1.2, "lesser_sites_passed": 2}, {"top_eV": 2.74, "neighbours_at_the_top_Å": "O 2.02, O 2.10, O 2.45, Hf 2.81", "next_site_eV": 0.68, "neighbours_there_Å": "O 2.04, O 2.10, O 2.22, O 2.38, Si 2.63, Hf 2.73", "guest_moves_Å": 1.7, "film's_largest_move_Å": 1.5, "lesser_sites_passed": 2}, {"top_eV": 2.89, "neighbours_at_the_top_Å": "O 2.05, O 2.09, O 2.47, O 2.76, Hf 3.05", "next_site_eV": 2.01, "neighbours_there_Å": "O 1.93, O 2.19, O 2.24, Hf 2.57, O 2.77, O 2.79, Hf 3.06", "guest_moves_Å": 5.6, "film's_largest_move_Å": 1.3, "lesser_sites_passed": 12}], "film's_bonds_changed_at_the_end": {"broken": {"Hf–O": 2}, "made": {"Hf–O": 2, "Si–O": 1}}, "lasting_change_in_the_film_eV": 0.0}}, "cell 3": {"search": "8 paths that a learned potential proposed, 800 pulls (177 of them drawing together atoms of the film that had lost a bond) and 19 bands met 433 sites and 66 converged saddles, in 36,173 force calls, of which the last 14,786 gained little or nothing.", "barrier_eV": {"r²SCAN": 3.88, "r²SCAN+rVV10": 3.88, "PBEsol": 3.8, "HSE06": 3.91, "DD-PBE0": 4.04}, "r²SCAN": {"lowest_site": {"film's_bonds_changed": {"broken": {"Hf–O": 7, "Si–O": 2}, "made": {"Hf–O": 6}}, "neighbours_Å": "O 1.89, O 1.90, O 1.95, O 2.22, Si 2.65", "guest's_Bader_charge_e": 2.39, "cell's_moment_μB": 1.0, "guest's_Hirshfeld_moment_μB": 0.58, "highest_filled_level": {"over_the_film's_valence_edge_eV": 3.01, "share_on_the_guest": 0.47}, "lowest_empty_level": {"over_the_film's_valence_edge_eV": 4.31, "share_on_the_guest": 0.36}, "film's_strain_energy_eV": 15.18, "atoms_within_3.6_Å_of_the_guest_xyz": "O 0.32 -1.82 -0.39; O 0.73 1.02 1.43; O -1.18 0.73 -1.37; O 1.23 0.39 -1.80; Si -2.11 -0.59 1.48; Hf -0.70 -3.03 0.78; Si 2.85 0.25 -1.70; Hf -0.15 1.36 -3.10; Si 1.42 1.20 2.93; O 3.30 1.22 -0.49; O -3.50 -0.08 0.76"}, "highest_top": {"distance_from_the_lowest_site_Å": 0.7, "film's_bonds_changed_since_then": {"broken": {"Hf–O": 5}, "made": {"Hf–O": 2, "Si–O": 1}}, "neighbours_Å": "O 1.87, O 1.92, O 2.27, Si 2.53, O 2.71", "guest's_Bader_charge_e": 2.04, "cell's_moment_μB": 1.0, "guest's_Hirshfeld_moment_μB": 0.76, "lowest_empty_level": {"over_the_film's_valence_edge_eV": 4.52, "share_on_the_guest": 0.55}, "film's_strain_energy_eV": 13.38, "atoms_within_3.6_Å_of_the_guest_xyz": "O 0.19 -1.82 -0.39; O 1.38 0.70 1.14; O -1.86 1.16 -0.61; Si -1.71 -1.02 1.56; O 1.64 0.06 -2.16; Si -1.84 2.43 0.57; Si 1.93 0.76 2.68; O -3.20 -0.71 0.97; O -2.45 -1.44 -2.03; O -1.74 -0.38 3.06; O -1.75 -2.67 1.64"}, "hops": [{"top_eV": 3.88, "neighbours_at_the_top_Å": "O 1.87, O 1.92, O 2.27, Si 2.53, O 2.71", "next_site_eV": 0.72, "neighbours_there_Å": "O 1.83, O 2.16, O 2.19, Si 2.62", "guest_moves_Å": 0.2, "film's_largest_move_Å": 2.7, "lesser_sites_passed": 2}, {"top_eV": 3.08, "top_is": "the highest point of a pull or a band, as no saddle converged", "neighbours_at_the_top_Å": "O 1.95, O 2.04, O 2.09, O 2.13", "next_site_eV": 1.41, "neighbours_there_Å": "O 2.02, O 2.05, O 2.08, Hf 2.77", "guest_moves_Å": 0.4, "film's_largest_move_Å": 1.4}, {"top_eV": 3.06, "top_is": "the highest point of a pull or a band, as no saddle converged", "neighbours_at_the_top_Å": "O 2.10, O 2.13, O 2.15, O 2.48", "next_site_eV": 1.87, "neighbours_there_Å": "O 2.05, O 2.07, O 2.14", "guest_moves_Å": 0.4, "film's_largest_move_Å": 1.4}, {"top_eV": 3.43, "neighbours_at_the_top_Å": "O 2.06, O 2.12, O 2.17, O 2.91", "next_site_eV": 1.37, "neighbours_there_Å": "O 2.04, O 2.08, O 2.17, O 2.27, Hf 2.79, O 2.86", "guest_moves_Å": 4.8, "film's_largest_move_Å": 1.2, "lesser_sites_passed": 6}, {"top_eV": 3.72, "neighbours_at_the_top_Å": "O 1.92, O 2.28, O 2.43, O 2.47", "next_site_eV": 1.56, "neighbours_there_Å": "O 1.98, O 2.00, O 2.31, O 2.37, Si 2.56, O 2.67", "guest_moves_Å": 3.6, "film's_largest_move_Å": 1.6, "lesser_sites_passed": 3}, {"top_eV": 3.14, "top_is": "the highest point of a pull or a band, as no saddle converged", "neighbours_at_the_top_Å": "O 1.83, O 2.14, O 2.26, Si 2.49, O 2.62", "next_site_eV": 2.67, "neighbours_there_Å": "O 2.03, O 2.15, O 2.18, O 2.40, Si 2.41, O 2.43, Hf 2.63, O 2.69", "guest_moves_Å": 3.1, "film's_largest_move_Å": 1.0, "lesser_sites_passed": 2}], "film's_bonds_changed_at_the_end": {"broken": {"Hf–O": 9, "Si–O": 1}, "made": {"Hf–O": 8, "Si–O": 2}}, "lasting_change_in_the_film_eV": -4.29}}}, "doubts": ["Some of these results are doubtful; see the notes after them."], "notes_on_the_results": {"doubts": ["At the highest top in cell 1, in r²SCAN, r²SCAN+rVV10, HSE06 and DD-PBE0, an electron lies in the film, away from the guest.", "In cell 1 the guest leaves the film damaged, so a lower way probably exists, which may be a collective one.", "At the highest top in cell 2, in HSE06 and DD-PBE0, much of the spin lies in the film, away from the guest.", "At the highest top in cell 2, the state in HSE06 and DD-PBE0 has a moment of about 3 μB, but the structure was found with 1.", "In cell 2 the guest leaves the film damaged, so a lower way probably exists, which may be a collective one."]}, "run_times": ["further relaxations at one charge, in r²SCAN at the searches' cutoff, in our DFT code, 3 runs (109 atoms): 227 to 275 s each on one H100.", "a stretch of the search for hops, in r²SCAN at the searches' cutoff, in our DFT code, 10 runs (109 atoms): 850 to 4,250 s each on one H100.", "searches for saddles and their ends with a learned potential, and not DFT, 6 runs (109 atoms): 694 to 907 s each on one shared H100.", "saddles from proposed paths, in r²SCAN at the searches' cutoff, in our DFT code, 3 runs (109 atoms): 547 to 1,003 s each on one H100.", "bands that could complete a lower chain, in r²SCAN at the searches' cutoff, in our DFT code (109 atoms): 159 s on one H100.", "single points in r²SCAN, with the search for lower states, in our DFT code, 12 runs (108 to 109 atoms): 97 to 1,381 s each on 8 vCPUs (AMD EPYC 9755).", "single points in r²SCAN, then r²SCAN+rVV10, then PBEsol, with the search for lower states, in our DFT code, 9 runs (109 atoms): 271 to 856 s each on 8 vCPUs (AMD EPYC 9755).", "single points in HSE06, then DD-PBE0, with the search for lower states, in our DFT code, 9 runs (109 atoms): 33 to 64 s each on one H100.", "relaxations of the film with the guest taken out, in r²SCAN at the searches' cutoff, in our DFT code, 3 runs (108 atoms): 481 to 690 s each on 4 vCPUs (AMD EPYC 9755)."]}